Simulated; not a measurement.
{"formula": "WTeO6", "space_group": "Fm-3m", "property": "electric field gradients and quadrupole couplings", "method": {"name": "r²SCAN", "program": "dft", "known_error": "In our tests on 74 crystals, 83 quadrupole couplings of various elements lay typically 10% from the measured ones, and within 25% four times in five, though small ones can be far off."}, "notes": ["The gradients are for atoms at rest. Vzz is the tensor's principal value of largest size. A coupling is the size of eQVzz/h, for the isotope's tabulated quadrupole moment Q (Stone, IAEA, INDC(NDS)-0833, 2021).", "Spin–orbit coupling is left out, which can move the gradients at and beside W and Te. In our tests it moved some heavy elements' by next to nothing, and Bi's in Bi₂Se₃ by over half.", "The remaining notes are on the crystal's structure and ground state.", "The gap in r²SCAN is typically 20 to 30% too narrow, by our tests."], "structure": {"cell": {"a": 7.548}, "sites": [["W", "4a", 0, 0, 0], ["Te", "4b", 0.5, 0.5, 0.5], ["O", "24e", 0.25, 0, 0]], "relaxed_in": "r²SCAN", "starting_structure": "a calculated one from the Materials Project"}, "values": {"sites": {"W": {"Vzz_1e21_V_per_m2": 0.0}, "Te": {"Vzz_1e21_V_per_m2": 0.0}, "O": {"Vzz_1e21_V_per_m2": 12.6, "asymmetry": 0.0, "Vzz_axis": "along ⟨100⟩ (along its bonds to Te and W)", "isotope": "17O", "quadrupole_coupling_size_MHz": 7.78, "highest_NQR_line_MHz": 2.33}}}, "ground_state": {"method": "r²SCAN", "program": "dft", "energy_above_hull_meV_per_atom": 58, "magnetic_order": "none"}, "notes_on_the_results": {"notes": ["Among the atoms of O, Vzz lies along 3 different directions.", "By Löwdin's projections, O's p orbital along the axis of Vzz holds 1.48 electrons, and the two across it 1.77 each on average. These counts move charge from anions to cations, so they compare only between sites with like neighbours, and to about 0.03 electron. In our tests such counts followed large changes of a gradient, but not always those of about 10%.", "The remaining notes are on the crystal's structure and ground state.", "Another structure of this formula, one from the Materials Project in space group R-3, lies 36 meV per atom below the crystal."]}, "run_times": {"this_property": ["r²SCAN single point with electric field gradients (8 atoms, 7×7×7 k-mesh): 5 s on 4 vCPUs (Intel Xeon).", "r²SCAN single point (8 atoms, 7×7×7 k-mesh): 5 s on 4 vCPUs (Intel Xeon).", "Together these used 40 vCPU-seconds."]}}